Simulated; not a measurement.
{"formula": "ZrMn10Si2", "space_group": "P2_1", "property": "Bader charges", "method": {"name": "r²SCAN, with Bader's analysis of the density", "program": "our DFT code", "known_error": "In our tests on over 100 crystals, our DFT code's and VASP's mean charges of an element differed by 0.01 e in the median, and by about 0.3 e at most, in perchlorates, where our DFT code's match a calculation with all the electrons."}, "notes": ["Sites are numbered by element in the order of the structure's list, and are given only where an element's atoms differ by 0.05 e or more.", "A Bader charge is not an oxidation state: in a salt it's usually smaller, and in an alloy it also counts how the atoms share the space.", "Our own script averages the atoms' charges, and gives any maximum of the density on a bond between two like atoms of a non-metal or metalloid to those atoms.", "Electrons between the atoms, as in an electride, count as an atom's unless the density has a maximum there.", "The remaining notes are on the crystal's structure and ground state.", "A non-collinear magnetic order, of which none was calculated, may be lower.", "r²SCAN can give a metal moments that are too large, or that the real one lacks, and can choose the wrong order.", "r²SCAN's large moments on Mn made several metals' volumes over 5% too large in our tests."], "values": {"mean_charges_e": {"Zr": 1.46, "Mn": 0.03, "Si": -0.9}, "charges_of_unlike_sites_e": {"Mn1": -0.14, "Mn2": -0.02, "Mn3": 0.02, "Mn4": -0.04, "Mn5": -0.07, "Mn6": 0.24, "Mn7": 0.18, "Mn8": -0.17, "Mn9": 0.15, "Mn10": 0.18}, "mean_basin_volumes_Å3": {"Zr": 15.1, "Mn": 13.4, "Si": 16.1}}, "structure": {"cell": {"a": 6.52, "b": 8.492, "c": 6.6, "beta": 98.1}, "sites": [["Zr", "2a", 0.1287, 0, 0.375], ["Mn", "2a", 0.1184, 0.9715, 0.8855], ["Mn", "2a", 0.156, 0.3405, 0.3464], ["Mn", "2a", 0.1584, 0.6475, 0.3424], ["Mn", "2a", 0.218, 0.2186, 0.7228], ["Mn", "2a", 0.2259, 0.7288, 0.7149], ["Mn", "2a", 0.2503, 0.4774, 0.976], ["Mn", "2a", 0.381, 0.8129, 0.1112], ["Mn", "2a", 0.3842, 0.4735, 0.6294], ["Mn", "2a", 0.3891, 0.1658, 0.1056], ["Mn", "2a", 0.4791, 0.9754, 0.7285], ["Si", "2a", 0.0018, 0.7104, 0.9806], ["Si", "2a", 0.4862, 0.2161, 0.4965]], "relaxed_in": "r²SCAN", "starting_structure": "a calculated one from the Alexandria database"}, "ground_state": {"method": "r²SCAN", "program": "our DFT code", "energy_above_hull_meV_per_atom": 78, "magnetic_order": "ferrimagnetic"}, "notes_on_the_results": {"notes": ["The remaining notes are on the crystal's structure and ground state.", "The crystal's relaxation began in space group Cmcm with 26 atoms in the primitive cell, and didn't keep that symmetry."]}, "run_times": {"this_property": ["Our DFT code, r²SCAN single point with Bader charges (26 atoms, 256 k-points, spin-polarised): 8.5 min on 16 vCPUs (Intel Xeon)."]}}